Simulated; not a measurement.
{"reaction": "[TiCl(OH)₄(H₂O)]⁻ + H⁺ + e⁻ ⇌ [TiCl(OH)₃(H₂O)₂]⁻", "what": "Reduction of Ti(IV) with 1 × chloride, at a net charge of −1, to Ti(III), with a proton for each electron", "ligand": {"name": "chloride", "as_a_neutral_molecule": "HCl", "SMILES_without_its_movable_protons,_and_with_its_donors_numbered": "[Cl-:1]"}, "about": "An equilibrium in water at 25 °C and infinite dilution, of the sort that decides what wet etches, cleans and polishes dissolve and keep in solution. A complex here has one central atom, and is given in its lowest form found, with whatever number of bound waters that has. Ions and ligands are crossed to fill series, so many of these species would really precipitate, polymerise or react further, or form too slowly to be seen, and none of that is considered.", "series": ["Reduction of M(IV) with 1 × chloride, at a net charge of −1, to M(III), with a proton for each electron", "Reduction of Ti(IV) with 1 × L, at a net charge of −1, to Ti(III), with a proton for each electron", "Reduction of Ti(IV) with n × chloride, at a net charge of −1, to Ti(III), with a proton for each electron", "Reduction of Ti(IV) with 1 × chloride, at a net charge of q, to Ti(III), with a proton for each electron"], "method": {"solvent": "There are two models of the water, both inside a continuum. The fuller one gives each solute 12 explicit outer waters, beyond any that are bound to its centre. The other has no outer waters. The continuum has no hydrogen bonds, and hydrates small or highly charged ions too weakly, so without outer waters a reaction that neutralises charge is often too favourable by many powers of ten.", "structures": "The learned potential OrbMol-v2, with a cheap continuum and corrections from DFT, searched the number of bound waters, the donors, the protons' places, the shape and the conformation. The lowest forms were then relaxed in B3LYP-D4 by PySCF, in C-PCM water with SMD's radii, with def2-SVP on H to F, def2-TZVP on heavier atoms (less the main groups' f functions), and diffuse functions on N, chalcogens and halogens. They were ranked by their free energy in ωB97M-V, the main method, less 8 kJ/mol for each bound water, which is our estimate of its gain from outer waters. The lowest was given outer waters, as were any close second and any likely form with one or two more bound waters, which may last only among outer ones. The lowest of those was then taken, by that method and the potential's vibrations, or by DFT's own where those were in doubt. It's used in every method. The model with no outer waters uses the form from which that cluster was begun, which needn't be its own lowest. Except under its clusters, a species is described below as it is with no outer waters.", "outer_waters": "The learned potential searched about 250 arrangements of the outer waters on that form, and B3LYP-D4 relaxed the whole of the likeliest cluster in which the solute keeps its protons and ligands. Its vibrations are from one-sided differences of DFT's forces, less the potential's estimate of their anharmonic error. A solute X has the chemical potential of X(H₂O)₁₂, less that of (H₂O)₁₂ at a twelfth of the liquid's concentration. One minimum so stands for the liquid's many arrangements. Bound waters may come off as it relaxes, which leaves more than 12 outer ones, and those further ones are subtracted at water's own chemical potential. The solute's conformation isn't searched again among the waters, so it may keep an inner hydrogen bond that they would really open. A free ligand, or an ion with only water's ligands, usually has the mean of two or three independent searches. Any CCSD(T) value with outer waters is ωB97M-V's, plus what CCSD(T) changes in the reaction without them, in which each proton is for this counted as H₃O⁺ less H₂O. There is none if a species has another form among the waters.", "free_energies": "All methods share the terms for nuclear motion: a rigid rotor with B3LYP-D4's unscaled harmonic vibrations, from differences of its forces, with Grimme's free-rotor entropy for modes under about 100 cm⁻¹. Small imaginary wavenumbers, which waters' nearly free turns often give, count as real. The terms include the spin's multiplicity and the symmetry number, which for a complex and its clusters is that of its donors on the nearest ideal polyhedron, halved if it's chiral and its ligand isn't. A linear complex has the whole molecule's, if that is larger. Other forms, conformers and orbital degeneracy aren't counted. Solutes are at 1 mol/L, and water is the pure liquid.", "stand_ins": "So it searched again, with a closed-shell element standing in for the centre, for the forms and outer waters of [TiCl(OH)₄]⁻, and for the forms and outer waters of [TiCl(OH)₃(H₂O)₂]⁻. DFT relaxed both results with the real element, and the second was taken if it was clearly lower or a new form.", "energies": "Final energies are single points by PySCF, in the def2-TZVPD basis with density fitting, in SMD's continuum of water at 25 °C, with SMD18's radii for Br and I and at least 2 Å for each metal. Elements past Kr have def2's scalar-relativistic core potentials, and there is no other relativity, no spin–orbit coupling and no counterpoise correction. The second continuum is C-PCM, with 1.2 times the van der Waals radii (1.32 Å for H, and at least 2.4 Å for metals) and no surface tensions. The values in a vacuum are on the same structures. There most ions with two or more negative charges don't bind their last electrons, which only the basis holds in. Open shells are unrestricted. Several fillings of the centre's open shell were tried where its levels lie close.", "water": "With outer waters, a water molecule's chemical potential is the step from (H₂O)₁₂ to (H₂O)₁₃, by the means of about 16 searches of each. Without them, it's that of one molecule in the continuum, at 55.34 mol/L.", "electrons": "The electron is at the standard hydrogen electrode, with H₂ gas at 1 bar calculated in the same method.", "properties": "Charges, spins and Wiberg's bond orders are of ωB97M-V's orbitals in SMD, in intrinsic atomic orbitals that are built on the free atoms' Hartree–Fock orbitals. The frontier levels are that calculation's too, where the lowest empty one is often a diffuse state, and the dipole is about the centre of mass.", "tests": "Of 464 species that were searched again with twice the starts, 13 came out over 14 kJ/mol lower with outer waters, which is 2.5 powers of ten in a constant, and 13 as much higher. The largest fall was 25 kJ/mol. Of 925 searches of outer waters on ions that had several, 1 ended over 25 kJ/mol above their middle one, or the lower of two. Such a stray is left out, but wouldn't be noticed in a complex with a ligand, which nearly always has only one. In 189 reactions with no outer waters, ωB97M-V/def2-QZVPPD was 2.9 kJ/mol from the main method on average (4.2% of their free energies' mean size). In 189 reactions with no outer waters, ωB97M-V by Psi4 was 0.9 kJ/mol from the main method on average (1.3% of their free energies' mean size).", "runs": "The runs below include those on rival forms, whose warnings needn't apply to the forms that are used."}, "results": [{"model": "with 12 outer waters", "equation": "[TiCl(OH)₄(H₂O)]⁻ + H⁺ + e⁻ ⇌ [TiCl(OH)₃(H₂O)₂]⁻", "known_error": "Against 76 potentials that were measured, or follow from measured constants, ωB97M-V's values with 12 outer waters were 0.20 V off on average (34% of their mean size), with a mean error of +0.12. The other methods' average misses were: PBE0-D3(BJ) 0.19, r²SCAN-D4 0.31, CCSD(T) 0.08 (on 12). Between like-charged cases that differ only in the ion or the ligand, the 104 changes were off by 35% of their measured mean size, and 96% of the 83 of 0.2 V or more had the right sign. Within one oxidation state, the 46 changes were off by 14% of their measured mean size, and 100% of the 35 of 0.2 V or more had the right sign. The check of ωB97M-V, whose marks were 0.3 V, 50% and 85%, was passed. For the 6 with this case's charges, the mean error was +0.17, with a standard deviation of 0.39. For the 6 with this ligand, the mean error was +0.02, with a standard deviation of 0.19. Too few have this ion to give an error for those.", "scatter": "Independent searches of one solute's outer waters scatter by about 6 kJ/mol, which here is a standard deviation of about 0.08 in the value.", "standard potential against the hydrogen electrode, in V": {"ωB97M-V": 0.03, "PBE0-D3(BJ)": -0.15, "r²SCAN-D4": -0.64}, "agreement": "The 3 methods differ in sign, and span 0.67. They share the structures and the model of the water, whose errors aren't in that spread."}, {"model": "with no outer waters", "equation": "[TiCl(OH)₄]⁻ + H₂O + H⁺ + e⁻ ⇌ [TiCl(OH)₃(H₂O)₂]⁻", "known_error": "Against 76 potentials that were measured, or follow from measured constants, ωB97M-V's values with no outer waters were 0.47 V off on average (83% of their mean size), with a mean error of +0.43. The other methods' average misses were: PBE0-D3(BJ) 0.36, r²SCAN-D4 0.27, LC-ωPBE-D3(BJ) 0.44, CCSD(T) 0.29 (on 12). Between like-charged cases that differ only in the ion or the ligand, the 104 changes were off by 29% of their measured mean size, and 99% of the 83 of 0.2 V or more had the right sign. Within one oxidation state, the 46 changes were off by 18% of their measured mean size, and 100% of the 35 of 0.2 V or more had the right sign. The check of ωB97M-V, whose marks were 0.3 V, 50% and 85%, was missed. For the 6 with this case's charges, the mean error was +0.29, with a standard deviation of 0.45. For the 6 with this ligand, the mean error was +0.51, with a standard deviation of 0.38. Too few have this ion to give an error for those.", "standard potential against the hydrogen electrode, in V": {"ωB97M-V": -0.56, "PBE0-D3(BJ)": -0.75, "r²SCAN-D4": -1.16, "LC-ωPBE-D3(BJ)": -0.52}, "agreement": "The 4 methods agree in sign, and span 0.64, or 114% of ωB97M-V's value. They share the structures and the model of the water, whose errors aren't in that spread.", "in_another_continuum": {"ωB97M-V in C-PCM": -0.62}}], "change_per_unit_of_pH_V": -0.059, "free_energy's_parts_kJ_per_mol, with H₂ as the reductant": {"ωB97M-V energy in a vacuum": 29.9, "ωB97M-V SMD solvation": -30.0, "B3LYP-D4 nuclear motion, with spin and symmetry": 54.6, "total with no outer waters": 54.5, "ωB97M-V change to the model with outer waters": -57.3, "total with 12 outer waters": -2.8}, "species": [{"species": "[TiCl(OH)₄]⁻", "spin": "singlet", "coordination_number": 5, "shape": "trigonal bipyramidal", "opposite_each_other": ["Cl and OH"], "bonds_to_the_centre": [{"donor": "Cl", "B3LYP-D4_lengths_Å": [2.628], "ωB97M-V_bond_orders": [0.36]}, {"donor": "OH", "B3LYP-D4_lengths_Å": [1.839, 1.851, 1.863, 1.864], "ωB97M-V_bond_orders": [0.95, 0.89, 0.85, 0.85]}], "ωB97M-V_charges_e": {"Ti": 1.47, "Cl": -0.72, "OH, on average": -0.44}, "most_positive_proton": {"on": "O", "ωB97M-V_charge_e": 0.408, "B3LYP-D4_bond_length_Å": 0.97}, "ωB97M-V_levels_eV": {"highest filled": -9.763, "lowest empty": 0.69}, "ωB97M-V_dipole_D": 1.43, "ωB97M-V_SMD_solvation_energy_kJ_per_mol": -249.0, "B3LYP-D4_zero_point_energy_kJ_per_mol": 133.1, "symmetry_number": 3, "searched": {"relaxations by the learned potential": 528, "constitutions ranked by DFT": 25, "forms that DFT began to relax": 15}, "other_forms": [{"form": "[TiOCl(OH)₂]⁻", "spin": "singlet", "shape": "tetrahedral", "donors": {"Cl": 1, "O": 1, "OH": 2}, "free_energy_above_it_with_no_outer_waters_kJ_per_mol": {"ωB97M-V": -1.9, "PBE0-D3(BJ)": -4.9, "r²SCAN-D4": 1.1, "LC-ωPBE-D3(BJ)": -9.7}}, {"form": "[TiOCl(OH)₂(H₂O)₂]⁻", "spin": "singlet", "shape": "octahedral", "donors": {"Cl": 1, "OH": 2, "H₂O": 2, "O": 1}, "free_energy_above_it_with_no_outer_waters_kJ_per_mol": {"ωB97M-V": 20.4, "PBE0-D3(BJ)": 27.2, "r²SCAN-D4": 22.6, "LC-ωPBE-D3(BJ)": 21.4}}], "B3LYP-D4_harmonic_wavenumbers_cm⁻¹": "76 97 122 154 192 198 220 236 244 266 306 323 430 523 562 576 630 637 653 689 3772 3775 3787 3791", "B3LYP-D4_atoms_Å": "Ti 0.000 0.000 0.000; Cl -2.489 0.637 -0.553; O 0.115 1.778 0.545; O 1.742 -0.444 0.384; O 0.093 -0.357 -1.826; O -0.762 -1.244 1.138; H -0.705 2.287 0.440; H 2.519 -0.040 -0.033; H -0.727 -0.192 -2.318; H -1.729 -1.307 1.179", "forms_compared_with_outer_waters": {"about": "Each is from its own search, and as DFT left it. Their free energies are by ωB97M-V and the learned potential's vibrations, and are unsure by about 10 kJ/mol. ", "forms": [{"form": "[TiCl(OH)₄(H₂O)]⁻", "spin": "singlet", "shape": "octahedral", "donors": {"Cl": 1, "OH": 4, "H₂O": 1}, "free_energy_kJ_per_mol": 0}, {"form": "[TiOCl(OH)₂(H₂O)₂]⁻", "spin": "singlet", "shape": "octahedral", "donors": {"Cl": 1, "OH": 2, "H₂O": 2, "O": 1}, "free_energy_kJ_per_mol": 3}, {"form": "[TiOCl(OH)₂]⁻", "spin": "singlet", "shape": "tetrahedral", "donors": {"Cl": 1, "O": 1, "OH": 2}, "free_energy_kJ_per_mol": 19}, {"form": "[TiCl(OH)₄]⁻", "spin": "singlet", "shape": "trigonal bipyramidal", "donors": {"Cl": 1, "OH": 4}, "free_energy_kJ_per_mol": 23}]}, "its_clusters_with_outer_waters": [{"its_form_in_this_cluster": {"form": "[TiCl(OH)₄(H₂O)]⁻", "spin": "singlet", "shape": "octahedral", "donors": {"Cl": 1, "OH": 4, "H₂O": 1}}, "hydrogen_bonds_given_to_the_outer_waters": 4, "hydrogen_bonds_taken_from_them": 8, "ωB97M-V_charge_on_them_e": -0.23, "B3LYP-D4_bonds_to_the_centre_Å": {"Cl": [2.82], "OH": [1.812, 1.853, 1.854, 1.936], "H₂O": [2.505]}, "ωB97M-V_chemical_potential_less_that_with_no_outer_waters_kJ_per_mol": 7.2}], "the_first_cluster's_B3LYP-D4_atoms_Å": "Ti 0.000 0.000 0.000; Cl 0.059 -0.013 2.820; O -1.414 -1.130 -0.067; O 1.371 -1.231 0.196; O -0.938 1.628 0.465; O 0.215 0.452 -1.786; O 1.942 1.506 0.489; H -2.352 -0.808 0.023; H 2.071 -1.198 0.885; H -1.036 1.778 1.418; H -0.462 1.032 -2.237; H 2.091 1.485 1.448; H 1.613 2.421 0.289; O 0.481 -1.545 -3.661; H 0.359 -0.818 -3.002; H 0.912 -1.120 -4.418; O -3.922 -0.165 0.351; H -3.827 0.708 -0.088; H -3.727 0.011 1.302; O 0.620 3.781 -0.174; H 0.679 3.879 -1.151; H -0.095 3.117 -0.026; O 0.783 3.815 -2.951; H 1.455 3.097 -3.089; H 1.061 4.562 -3.502; O 2.332 1.594 -3.125; H 1.625 1.103 -2.643; H 3.095 1.553 -2.508; O -3.149 0.168 3.003; H -2.169 0.117 2.987; H -3.342 1.039 3.381; O 2.268 -2.763 -1.883; H 1.698 -2.430 -2.612; H 1.931 -2.266 -1.097; O -3.138 2.260 -0.867; H -2.319 2.095 -0.317; H -3.508 3.096 -0.546; O 4.723 -1.436 -2.021; H 4.529 -0.549 -1.653; H 3.860 -1.910 -2.002; O 4.161 1.156 -1.056; H 4.869 1.747 -0.759; H 3.421 1.272 -0.410; O -1.452 2.131 -3.076; H -0.807 2.872 -3.074; H -2.110 2.335 -2.375; O 3.052 -1.032 2.419; H 3.665 -0.284 2.341; H 2.246 -0.652 2.824"}, {"species": "[TiCl(OH)₃(H₂O)₂]⁻", "spin": "doublet", "spins_tried": ["doublet"], "ωB97M-V_⟨S²⟩": 0.752, "coordination_number": 6, "shape": "distorted octahedral", "opposite_each_other": ["Cl and H₂O", "H₂O and OH"], "bonds_to_the_centre": [{"donor": "Cl", "B3LYP-D4_lengths_Å": [2.474], "ωB97M-V_bond_orders": [0.51]}, {"donor": "OH", "B3LYP-D4_lengths_Å": [1.914, 1.953, 1.99], "ωB97M-V_bond_orders": [0.77, 0.7, 0.57]}, {"donor": "H₂O", "B3LYP-D4_lengths_Å": [2.265, 2.593], "ωB97M-V_bond_orders": [0.23, 0.12]}], "ωB97M-V_charges_e": {"Ti": 1.26, "Cl": -0.68, "OH, on average": -0.57, "H₂O, on average": 0.06}, "ωB97M-V_spin_on_the_centre": 0.98, "most_positive_proton": {"on": "O", "ωB97M-V_charge_e": 0.428, "B3LYP-D4_bond_length_Å": 0.971}, "ωB97M-V_levels_eV": {"highest filled": -7.22, "lowest empty": 0.662}, "ωB97M-V_dipole_D": 6.07, "ωB97M-V_SMD_solvation_energy_kJ_per_mol": -309.8, "B3LYP-D4_zero_point_energy_kJ_per_mol": 227.2, "symmetry_number": 1, "searched": {"relaxations by the learned potential": 264, "constitutions ranked by DFT": 9, "forms that DFT began to relax": 12}, "other_forms": [{"form": "[TiCl(OH)₃(H₂O)]⁻", "spin": "doublet", "shape": "trigonal bipyramidal", "donors": {"Cl": 1, "OH": 3, "H₂O": 1}, "free_energy_above_it_with_no_outer_waters_kJ_per_mol": {"ωB97M-V": -13.2, "PBE0-D3(BJ)": -14.6, "r²SCAN-D4": -8.7, "LC-ωPBE-D3(BJ)": -16.3}}, {"form": "[TiCl(OH)₃]⁻", "spin": "doublet", "shape": "tetrahedral", "donors": {"Cl": 1, "OH": 3}, "free_energy_above_it_with_no_outer_waters_kJ_per_mol": {"ωB97M-V": -0.3, "PBE0-D3(BJ)": -9.1, "r²SCAN-D4": 1.8, "LC-ωPBE-D3(BJ)": -8.8}}], "B3LYP-D4_harmonic_wavenumbers_cm⁻¹": "54 70 86 111 123 135 156 170 175 178 233 237 253 269 282 361 366 406 427 438 485 526 534 550 587 659 727 1571 1578 3424 3751 3783 3807 3811 3829 3830", "B3LYP-D4_atoms_Å": "Ti 0.000 0.000 0.000; Cl 1.945 -1.501 -0.294; O 1.046 1.621 -0.489; O -0.957 -0.994 1.326; O -0.831 -0.549 -1.679; O 1.074 1.090 2.093; O -1.622 1.568 0.204; H -2.520 1.241 0.032; H 1.846 1.452 -1.008; H -0.352 -1.248 -2.149; H -0.905 -0.783 2.268; H 1.382 1.580 1.293; H -1.500 2.313 -0.405; H 1.836 0.561 2.375", "forms_compared_with_outer_waters": {"about": "Each is from its own search, and as DFT left it. Their free energies are by ωB97M-V and the learned potential's vibrations, and are unsure by about 10 kJ/mol. ", "forms": [{"form": "[TiCl(OH)₃(H₂O)₂]⁻", "spin": "doublet", "shape": "octahedral", "donors": {"Cl": 1, "OH": 3, "H₂O": 2}, "free_energy_kJ_per_mol": 0}, {"form": "[TiCl(OH)₃(H₂O)]⁻", "spin": "doublet", "shape": "trigonal bipyramidal", "donors": {"Cl": 1, "OH": 3, "H₂O": 1}, "free_energy_kJ_per_mol": 16}]}, "its_clusters_with_outer_waters": [{"hydrogen_bonds_given_to_the_outer_waters": 5, "hydrogen_bonds_taken_from_them": 8, "ωB97M-V_charge_on_them_e": -0.26, "B3LYP-D4_bonds_to_the_centre_Å": {"Cl": [2.698], "OH": [1.928, 1.977, 1.992], "H₂O": [2.179, 2.403]}, "ωB97M-V_chemical_potential_less_that_with_no_outer_waters_kJ_per_mol": -41.1}], "the_first_cluster's_B3LYP-D4_atoms_Å": "Ti 0.000 0.000 0.000; Cl 1.444 -2.256 0.329; O 1.413 0.669 -1.234; O -1.085 -0.425 1.537; O -1.088 -0.880 -1.397; O 1.296 1.247 1.593; O -1.117 1.858 -0.218; H -2.092 1.827 -0.403; H 2.115 1.215 -0.850; H -0.879 -1.815 -1.582; H -0.904 -0.047 2.409; H 1.482 2.134 1.198; H -0.744 2.575 -0.786; H 2.174 0.809 1.677; O -1.129 -0.185 -3.985; H -1.134 -0.362 -3.000; H -0.495 -0.859 -4.314; O 0.753 1.861 -3.538; H 1.057 1.397 -2.709; H 0.025 1.277 -3.846; O 0.045 3.760 -1.781; H 0.248 3.180 -2.564; H -0.450 4.523 -2.113; O -0.214 -3.595 -2.126; H 0.446 -3.392 -1.435; H 0.161 -3.208 -2.948; O -3.770 -0.825 -4.347; H -4.214 -0.067 -4.758; H -2.810 -0.578 -4.323; O -3.728 -0.778 -1.534; H -2.727 -0.834 -1.479; H -3.915 -0.823 -2.498; O 3.586 -0.333 1.645; H 4.231 -0.046 0.981; H 3.062 -1.032 1.195; O 0.820 -2.169 -4.321; H 1.236 -2.566 -5.101; H 1.565 -1.813 -3.764; O 1.824 3.656 0.361; H 1.212 3.773 -0.401; H 1.698 4.444 0.911; O 2.681 -1.249 -2.584; H 2.216 -0.498 -2.114; H 2.677 -1.945 -1.904; O -3.780 1.767 -0.665; H -4.026 2.354 -1.396; H -3.857 0.844 -1.034; O -3.655 -1.320 1.322; H -2.723 -0.992 1.407; H -3.857 -1.218 0.375"}], "run_times": ["a search by a learned potential (OrbMol-v2, with a cheap continuum), with single points by B3LYP-D4 in C-PCM water in PySCF, 2 runs (3 to 13 atoms): 18 to 102 s each on 8 vCPUs (AMD EPYC).", "relaxation of the likeliest forms by B3LYP-D4 in C-PCM water, in PySCF, 5 runs (13 to 16 atoms): 44 to 743 s each on 8 vCPUs (AMD EPYC, Intel Xeon).", "a search by a learned potential (OrbMol-v2, with a cheap continuum), with single points and forces by B3LYP-D4 in C-PCM water in PySCF, 2 runs (14 to 16 atoms): 197 to 213 s each on 8 vCPUs (AMD EPYC, Intel Xeon).", "a search by a learned potential (OrbMol-v2, with a cheap continuum and a closed-shell stand-in for the centre), with single points by B3LYP-D4 in C-PCM water in PySCF (10 atoms): 54 s on 8 vCPUs (AMD EPYC).", "relaxation of the likeliest forms by B3LYP-D4 in C-PCM water, in PySCF, 2 runs (3 to 10 atoms): 17 to 257 s each on 4 vCPUs (AMD EPYC).", "a search by a learned potential (OrbMol-v2, with a cheap continuum and a closed-shell stand-in for the centre), with single points and forces by B3LYP-D4 in C-PCM water in PySCF, 2 runs (14 to 16 atoms): 177 to 203 s each on 8 vCPUs (AMD EPYC).", "vibrations by B3LYP-D4 in C-PCM water, in PySCF, 5 runs (2 to 10 atoms): 5 to 235 s each on 4 vCPUs (AMD EPYC).", "def2-TZVPD single points in PySCF, in four functionals in SMD water, and in ωB97M-V also in C-PCM and a vacuum, 12 runs (2 to 14 atoms): 5 to 436 s each on 4 vCPUs (AMD EPYC, Intel Xeon).", "vibrations by B3LYP-D4 in C-PCM water, in PySCF, 3 runs (11 to 14 atoms): 133 to 314 s each on 16 vCPUs (AMD EPYC, Intel Xeon).", "a search for forms with more bound waters by a learned potential (OrbMol-v2, with a cheap continuum), with single points by B3LYP-D4 in C-PCM water in PySCF (16 atoms): 98 s on 8 vCPUs (AMD EPYC).", "a search of outer waters by a learned potential (OrbMol-v2, with a cheap continuum), 6 runs (43 to 50 atoms): 437 to 958 s each on 32 vCPUs (AMD EPYC, Intel Xeon).", "relaxation with outer waters by B3LYP-D4 in C-PCM water, in PySCF, 12 runs (43 to 50 atoms): 672 to 2,046 s each on 16 vCPUs (AMD EPYC, Intel Xeon).", "a search of outer waters by a learned potential (OrbMol-v2, with a cheap continuum), with a closed-shell stand-in for the centre, 6 runs (43 to 50 atoms): 781 to 1,194 s each on 32 vCPUs (AMD EPYC, Intel Xeon).", "def2-TZVPD single points in PySCF, in three functionals in SMD water, 6 runs (43 to 50 atoms): 764 to 1,380 s each on 16 vCPUs (AMD EPYC, Intel Xeon).", "vibrations with outer waters by B3LYP-D4 in C-PCM water, in PySCF, 5 runs (49 to 50 atoms): 1,343 to 2,005 s each on 32 vCPUs (AMD EPYC, Intel Xeon).", "relaxation by B3LYP-D4 in C-PCM water, in PySCF (2 atoms): 17 s on 4 vCPUs (AMD EPYC)."]}